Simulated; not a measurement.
{"formula": "TlHgIBr2", "space_group": "P2_1/m", "property": "relaxed structure and formation energy", "method": {"name": "r²SCAN+rVV10", "program": "our DFT code"}, "notes": ["The values with spin–orbit coupling rest on a further run, with no atom moved. All the others leave it out. In our tests on six compounds, our DFT code and VASP differed by 0.01 eV per atom on average in the coupling's effect on the formation energy.", "The hull is built from a list of measured and predicted phases of these elements, in the same method. Most of those were relaxed by a learned potential and then loosely by DFT, which in a few left the potential's cell as it was.", "Without spin–orbit coupling, which lowers free atoms of Tl, Pb, Bi and Po, the cohesive energy is too high.", "A label such as Br1 counts that element's sites, in the structure's order.", "Our list of phases has no other structure of this formula, so none was compared.", "Without spin–orbit coupling, the gap in r²SCAN+rVV10 of a halide of Tl or Pb is typically about 10% too narrow.", "With spin–orbit coupling a gap in r²SCAN+rVV10 is usually too narrow, so it needn't be nearer the real one than the gap without."], "caution": "Some of these results are doubtful; see the notes after them.", "structure": {"cell": {"a": 8.242, "b": 6.081, "c": 7.156, "beta": 80.49}, "sites": [["Tl", "2e", 0.3779, 0.25, 0.2021], ["Hg", "2e", 0.0457, 0.25, 0.7027], ["I", "2e", 0.3722, 0.25, 0.7002], ["Br", "2e", 0.7577, 0.25, 0.9048], ["Br", "2e", 0.9836, 0.25, 0.333]], "relaxed_in": "r²SCAN+rVV10", "before_relaxation": {"source": "a calculated one from the Alexandria database", "space_group": "P2_1/m", "cell": {"a": 7.754, "b": 6.469, "c": 8.591, "beta": 91.09}, "sites": [["Tl", "2e", 0.2357, 0.25, 0.1181], ["Hg", "2e", 0.1193, 0.25, 0.6383], ["I", "2e", 0.4483, 0.25, 0.7457], ["Br", "2e", 0.8985, 0.25, 0.8901], ["Br", "2e", 0.9246, 0.25, 0.3873]]}}, "values": {"formation_energy_eV_per_atom": -0.623, "energy_above_hull_meV_per_atom": 35, "cohesive_energy_eV_per_atom": 2.13, "band_gap_eV": 2.35, "gap_is_direct": false, "least_direct_gap_eV": 2.5, "density_g_per_cm3": 6.49, "volume_Å3_per_atom": 35.37, "magnetic_order": "none", "formation_energy_with_spin_orbit_eV_per_atom": -0.586, "band_gap_with_spin_orbit_eV": 2.22, "least_direct_gap_with_spin_orbit_eV": 2.33, "dimensions_of_bonding": 3, "is_polar": false, "nearest_neighbours_Å": {"Hg–Br": 2.57, "Hg–I": 2.69, "Tl–Br": 3.23}, "neighbours": {"Tl": "4 Br (1 at 3.23, 2 at 3.37 and 1 at 3.48 Å) and 2 I at 3.56 and 3.60 Å [2 more I at 3.80 Å]", "Hg": "4 Br (1 at 2.57, 1 at 2.78 and 2 at 3.06 Å) and 1 I at 2.69 Å", "I": "1 Hg at 2.69 Å and 2 Tl at 3.56 and 3.60 Å", "Br1": "1 Hg at 2.57 Å and 3 Tl (2 at 3.37 and 1 at 3.48 Å)", "Br2": "3 Hg (1 at 2.78 and 2 at 3.06 Å) and 1 Tl at 3.23 Å"}, "lowest_mixture_of_other_formulas": [{"formula": "Tl4HgBr6", "space_group": "P4/mnc", "share_of_atoms": 0.367, "formation_energy_eV_per_atom": -0.865, "structure_is_from": "the Materials Project"}, {"formula": "TlHgBr3", "space_group": "Pnma", "share_of_atoms": 0.333, "formation_energy_eV_per_atom": -0.725, "structure_is_by_analogy": true}, {"formula": "HgI2", "space_group": "Cmc2_1", "share_of_atoms": 0.3, "formation_energy_eV_per_atom": -0.332, "structure_is_from": "the Materials Project"}], "energy_above_that_mixture_meV_per_atom": 35}, "notes_on_the_results": {"notes": ["DFT reaches this structure both by itself and after a learned potential has taken the relaxation's first steps. No distortion of lower symmetry was looked for, except any that an order of spins or orbitals brings, so the crystal may be unstable against one.", "The crystal's relaxation moved far from the starting structure.", "Through its 2 I and 4 Br, Tl shares edges with 2 Tl and 3 Hg, and corners with 4 Tl (Tl–Br/I–Tl 129 to 179°) and 2 Hg. Through its 1 I and 4 Br, Hg shares edges with 3 Tl and 2 Hg, and corners with 2 Tl and 2 Hg (Hg–Br–Hg 166°).", "The crystal's strongest bonds, judged by their lengths, formed layers before its relaxation, and now form a three-dimensional network. A bond that joins them, Tl–Br, has shortened from 5.53 to 3.48 Å.", "The formation energy is relative to hcp Tl, solid Hg, solid I₂ and solid Br₂.", "No moments survive from a start with parallel spins.", "The band gap is indirect, from the zone-boundary point k = (0, 0, 0.5) to Γ. The least direct gap lies at the zone-boundary point k = (0.5, 0, 0.5). Here k is in the reciprocal axes of the conventional cell."], "on_the_method": {"known_error": "On compounds with a large volume per atom in our tests, it missed measured formation enthalpies by 0.06 eV per atom and volumes by 1.7% on average. Its competing phases and elements may have used any of our builds. Put on one zero, their energies agreed within 0.13 meV per atom in nine of ten, but about one magnetic run in fifty ended in another state."}}, "run_times": {"relaxation_and_ground_state": ["The learned potential PET-MAD, first guess at the structure, which DFT may not use (10 atoms): 9 s on 4 vCPUs (AMD EPYC).", "Our DFT code, r²SCAN+rVV10 single point, 3 runs (10 atoms): from 13 s (18 k-points) to 24 s (24 k-points, spin-polarised) on 4 vCPUs (Intel Xeon), summing to 55 s.", "Our DFT code, r²SCAN+rVV10 relaxation, 4 runs (10 atoms): from 5 s (120 k-points, 2 steps) to 40 s (24 k-points, 16 steps) on 16 vCPUs, summing to 1.7 min.", "Our DFT code, r²SCAN+rVV10 relaxation, 2 runs (10 atoms): 12 s (18 k-points, 2 steps) and 83 s (24 k-points, 14 steps) on 4 vCPUs (Intel Xeon).", "Our DFT code, r²SCAN+rVV10 single point with band energies, 2 runs (10 atoms, 36 k-points): 4 s (bands at 38 k-points) and 22 s (bands at 85 k-points) on 16 vCPUs.", "Our DFT code, r²SCAN+rVV10 single point with band energies, 2 runs (10 atoms, 36 k-points, bands at 10 k-points): 13 to 14 s each on 4 vCPUs (Intel Xeon).", "Our DFT code, r²SCAN+rVV10+SOC single point with band energies, 2 runs (10 atoms, 18 k-points): 13 s (with a search for the band edges over many further k-points) and 21 s (bands at 12 k-points) on 16 vCPUs (Intel Xeon).", "Together these used 56 vCPU-minutes."]}}